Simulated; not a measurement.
{"formula": "Ti4MnCo", "space_group": "P4/mmm", "property": "magnetic moments under pressure", "method": {"name": "r²SCAN, from cells of slightly less and more volume with the shape and atoms relaxed, at 0 K", "program": "dft", "known_error": "In our tests of r²SCAN on three strongly magnetic metals, the net moment's fall with pressure was within 12% of the measured one in two of them, but three times too small in YFe₂, and in 29 crystals whose d ln m/d ln V was 1 or more, another meta-GGA found no magnetic order in half, and typically differed by a factor of two in the rest."}, "notes": ["The remaining notes are on the crystal's structure and ground state.", "r²SCAN puts the magnetic metals Cr, Fe and Co too low in energy beside many of their compounds, so one that has been made can seem unstable, most of all where that element is among its competing phases.", "r²SCAN can give a metal moments that are too large, or that the real one lacks, and can choose the wrong order."], "caution": "The crystal's structure or ground state is in some doubt; see the notes after the results.", "structure": {"cell": {"a": 2.952, "c": 10.587}, "sites": [["Ti", "2g", 0, 0, 0.357], ["Ti", "2h", 0.5, 0.5, 0.1744], ["Mn", "1a", 0, 0, 0], ["Co", "1d", 0.5, 0.5, 0.5]], "relaxed_in": "r²SCAN", "starting_structure": "a calculated one from the Alexandria database"}, "values": {"log_moment_slope_with_log_volume": 1.39, "hydrostatic_bulk_modulus_GPa": 110}, "ground_state": {"method": "r²SCAN", "program": "dft", "energy_above_hull_meV_per_atom": 62, "magnetic_order": "ferromagnetic", "kind_of_order_is_decided_in_this_method": false}, "notes_on_the_results": {"notes": ["With 2% less and more volume (steps of 0.02 in ln V), and the shape and atoms relaxed, in the same magnetic order, the pressure changes by +2.27 and −2.11 GPa, which is a bulk modulus of 110 GPa. Each 1% of volume changes a by 0.25% and c by 0.50%.", "The integral of the spin density's size, which is 1.11 μB per atom, changes by −2.78% when squeezed and by +2.80% when stretched, so d ln m/d ln V is 1.39. The net moment changes by −0.068 and +0.068 μB per formula unit.", "The remaining notes are on the crystal's structure and ground state.", "The magnetic order is undecided, since the lowest states are too close to rank with confidence."]}, "run_times": {"this_property": ["r²SCAN relaxation in a fixed cell, 5 runs (6 atoms, 972 k-points, spin-polarised): from 15 s (2 steps) to 36 s (4 steps) on 16 vCPUs (Intel Xeon), summing to 2.1 min."]}}